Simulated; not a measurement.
{"formula": "BaCaSn", "space_group": "Pnma", "property": "elastic stiffness", "method": {"name": "r²SCAN, from the stresses under strains of about 1% with the atoms relaxed, at 0 K", "program": "dft", "known_error": "In our tests of r²SCAN on semiconductors and insulators without moments, the bulk modulus was typically 6% from the measured one (167 crystals), and the shear modulus 4%, mostly too high (57)."}, "notes": ["The constants are the independent ones, in Voigt's notation, with x along a and y in the plane of a and b.", "The first three moduli are a polycrystal's, as Hill's means of Reuss's and Voigt's bounds, and they give the sound speeds and the Debye temperature. The hydrostatic bulk modulus is a single crystal's, in the limit of zero pressure. The minimum conductivity is Cahill's estimate of what vibrations alone would carry in the same solid fully disordered, at high temperature, and isn't the crystal's.", "An elastically stable crystal can still have unstable vibrations.", "The values leave out spin–orbit coupling."], "structure": {"cell": {"a": 8.898, "b": 5.318, "c": 9.674}, "sites": [["Ba", "4c", 0.0207, 0.25, 0.1818], ["Ca", "4c", 0.1441, 0.25, 0.5728], ["Sn", "4c", 0.2768, 0.25, 0.8929]], "relaxed_in": "r²SCAN", "starting_structure": "a calculated one from the Materials Project"}, "values": {"bulk_modulus_GPa": 29.7, "shear_modulus_GPa": 19.6, "young_modulus_GPa": 48.2, "poisson_ratio": 0.23, "elastically_stable": true, "elastic_constants_GPa": {"C11": 53.7, "C12": 16.1, "C13": 17.3, "C22": 57.5, "C23": 22.8, "C33": 44.4, "C44": 25.9, "C55": 17.9, "C66": 24.1}, "density_g_per_cm3": 4.3, "hydrostatic_bulk_modulus_GPa": 29.5, "bulk_modulus_bounds_GPa": [29.5, 29.8], "shear_modulus_bounds_GPa": [19.0, 20.2], "universal_anisotropy_index": 0.31, "bulk_over_shear_modulus": 1.51, "young_moduli_along_x_y_z_GPa": [45.8, 44.7, 32.9], "linear_compressibilities_along_x_y_z_per_TPa": [11.6, 8.79, 13.5], "longitudinal_sound_speed_km_per_s": 3.6, "transverse_sound_speed_km_per_s": 2.14, "mean_sound_speed_km_per_s": 2.37, "debye_temperature_K": 209, "minimum_lattice_thermal_conductivity_W_per_m_K": 0.39}, "ground_state": {"method": "r²SCAN", "program": "dft", "energy_above_hull_meV_per_atom": 0, "magnetic_order": "none"}, "notes_on_the_results": {"notes": ["The remaining notes are on the crystal's structure and ground state.", "At its size, the gap in r²SCAN is typically 20 to 40% too narrow, by our tests, and can be under half the real one."]}, "run_times": {"this_property": ["r²SCAN relaxation in a fixed cell for the elastic constants, 7 runs (12 atoms, 128 k-points): from 41 s to 2.4 min (both of those: 4 steps) on 4 vCPUs, summing to 10 min."]}}